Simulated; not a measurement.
{"formula": "Cu2SeBr3", "space_group": "C2/m", "property": "magnetic ground state among collinear orders", "method": {"name": "r²SCAN+rVV10", "program": "dft", "known_error": "On oxides and halides that come out as metals without a U in our tests, it told rightly whether a magnet has a net moment or is an antiferromagnet in 25 of 44, and gave moments to 32 of 38 that have no magnetic order. Its competing phases and elements may have used any of our builds. Put on one zero, their energies agreed within 0.13 meV per atom in nine of ten, but about one magnetic run in fifty ended in another state."}, "notes": ["The moments are spins alone, and a site's is that within a sphere whose radius is about 0.4 of its atom's shortest bond.", "A label such as Cu1 counts that element's sites, in the structure's order.", "r²SCAN binds monovalent Cu in halides too weakly against divalent Cu and the metal, by 0.3 to 0.5 eV for each Cu atom in our tests against measurement. So it makes the real CuCl, CuBr and CuI unstable, and halides with less Cu too stable.", "Without a U, r²SCAN+rVV10 can turn an insulating oxide or halide with moments into a metal.", "r²SCAN+rVV10 can give a metal moments that are too large, or that the real one lacks, and can choose the wrong order."], "caution": "Some of these results are doubtful; see the notes after them.", "structure": {"cell": {"a": 13.755, "b": 3.774, "c": 12.564, "beta": 102.98}, "sites": [["Cu", "4i", 0.1425, 0, 0.1148], ["Cu", "4i", 0.2236, 0, 0.4015], ["Se", "4i", 0.4154, 0, 0.9965], ["Br", "4i", 0.0726, 0, 0.2702], ["Br", "4i", 0.1629, 0, 0.5744], ["Br", "4i", 0.3184, 0, 0.1629]], "relaxed_in": "r²SCAN+rVV10", "starting_structure": "a calculated one from the Alexandria database"}, "values": {"magnetic_order": "ferromagnetic", "kind_of_order_is_decided_in_this_method": false, "net_moment_μB_per_formula_unit": 0.56, "magnetisation_T": 0.041, "site_moments_μB": {"Cu1": 0.03, "Cu2": 0.3, "Br1": 0.05, "Br2": 0.1}, "spin_polarisation_at_fermi_level_percent": -61, "list_of_orders": [{"order": "spins opposed in none of the Cu2–Cu2 pairs at 7.13 Å and all at 10.45 Å", "energy_meV_per_magnetic_atom": -0.7}, {"order": "spins opposed in all of the Cu2–Cu2 pairs at 7.13 Å and all at 10.45 Å", "energy_meV_per_magnetic_atom": -0.4}, {"order": "parallel spins", "energy_meV_per_magnetic_atom": 0}, {"order": "no moments", "energy_meV_per_magnetic_atom": 26}]}, "ground_state": {"method": "r²SCAN+rVV10", "program": "dft", "energy_above_hull_meV_per_atom": 90}, "notes_on_the_results": {"notes": ["By their coarse meshes of k-points, the list's energies can be several meV off.", "The polarisation is averaged over about 0.1 eV, and is negative since it favours the minority spin.", "The crystal's relaxation moved far from the starting structure.", "The magnetic order is undecided, since the lowest states are too close to rank with confidence. One of them has opposed spins and no net moment, and the values are for another.", "No state is clearly lower than this one, of those found from 14 collinear starts. The list's distances and energies, per magnetic atom, are from rougher runs with fewer k-points, on the structure relaxed from parallel spins. With the full k-points, and relaxed only where that promised a gain, the best other state lies 0.3 meV per magnetic atom lower. That is so slight that parallel spins are shown by convention. The atoms that count as magnetic here are half of the Cu."]}}